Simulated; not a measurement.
{"formula": "CsKPtP2", "space_group": "Cmcm", "property": "effective masses", "method": {"name": "r²SCAN+rVV10 without spin–orbit coupling or phonons, as the bare bands' conductivity masses, averaged over each edge's carriers at 300 K", "program": "The DFT code and BoltzTraP2 26.3.1"}, "notes": ["A carrier's mass is the harmonic mean over directions.", "The distance to the next band is the least at one k-point, among the states within 0.1 eV of the edge.", "Coordinates of k are in the reciprocal axes of the conventional cell."], "caution": "Some of these results are doubtful; see the notes after them.", "structure": {"cell": {"a": 6.756, "b": 13.283, "c": 6.165}, "sites": [["Cs", "4c", 0, 0.4025, 0.25], ["K", "4c", 0, 0.7886, 0.25], ["Pt", "4a", 0, 0, 0], ["P", "8g", 0.1615, 0.1115, 0.25]], "relaxed_in": "r²SCAN+rVV10", "starting_structure": "a calculated one, made by putting other elements into a structure from the Materials Project or the Crystallography Open Database and relaxing it with the learned potential PET-OMat"}, "values": {"electron_mass_mₑ": 0.98, "electron_masses_by_direction_mₑ": {"along a": 0.51, "along b": 1.5, "along c": 2.2}, "electron_density_of_states_mass_mₑ": 2.9, "effective_density_of_conduction_states_at_300_K_per_cm3": 1.2e+20, "conduction_bottom_at": "near k = (0.56, 0, 0.26)", "distance_to_the_next_conduction_band_eV": 0.31, "hole_mass_mₑ": 0.61, "hole_masses_by_direction_mₑ": {"along c": 0.21, "along a": 11, "along b": 40}, "hole_density_of_states_mass_mₑ": 3.0, "effective_density_of_valence_states_at_300_K_per_cm3": 1.3e+20, "valence_top_at": "zone-boundary point k = (0, 1, 0)", "distance_to_the_next_valence_band_eV": 0.63}, "ground_state": {"method": "r²SCAN+rVV10", "program": "dft", "energy_above_hull_meV_per_atom": 0, "magnetic_order": "none"}, "notes_on_the_results": {"notes": ["The gap of these bands, 0.85 eV, is well under HSE06's with spin–orbit coupling, 1.48, so a light band's mass is probably too light.", "The remaining notes are on the crystal's structure and ground state.", "At its size, the gap in r²SCAN+rVV10 is typically 20 to 40% too narrow, by our tests, and can be under half the real one."], "on_the_method": {"known_error": "These bands' gap is far from HSE06's, which our tests don't cover, and a light band's mass can then be off by a factor of two or more."}}, "run_times": {"this_property": ["r²SCAN+rVV10 single point with band energies, 6 runs (10 atoms, 96 k-points): from 7 s (bands at 42 k-points) to 16 s (bands at 320 k-points) on 16 vCPUs (AMD EPYC), summing to 70 s.", "r²SCAN+rVV10 single point with band energies (10 atoms, 96 k-points, bands at 1 k-point): 10 s on 4 vCPUs (AMD EPYC).", "BoltzTraP2, band interpolation and Boltzmann transport (10 atoms, 4 bands, 762 irreducible k-points): 22 s on 4 vCPUs (AMD EPYC).", "Together these used 21 vCPU-minutes."]}}